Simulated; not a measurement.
{"formula": "C20H16F8I4O4", "space_group": "P-1", "property": "effective masses", "method": {"name": "r²SCAN+rVV10 without spin–orbit coupling or phonons, as the bare bands' conductivity masses, averaged over each edge's carriers at 300 K", "program": "The DFT code and BoltzTraP2 26.3.1"}, "notes": ["A carrier's mass is the harmonic mean over directions.", "The distance to the next band is the least at one k-point, among the states within 0.1 eV of the edge.", "Spin–orbit coupling on its heavy atoms can change the masses markedly.", "Coordinates of k are in the reciprocal axes of the conventional cell.", "The remaining notes are on the crystal's structure and ground state.", "In a crystal of molecules, the gap in r²SCAN+rVV10 was typically 35 to 45% narrower than by G₀W₀ in our tests."], "structure": {"cell": {"a": 7.275, "b": 8.366, "c": 12.063, "alpha": 94.16, "beta": 104.38, "gamma": 112.35}, "sites": [["C", "2i", 0.029, 0.0947, 0.1051], ["C", "2i", 0.068, 0.0874, 0.9122], ["C", "2i", 0.097, 0.1814, 0.0195], ["C", "2i", 0.1305, 0.3287, 0.4911], ["C", "2i", 0.2173, 0.4539, 0.4148], ["C", "2i", 0.3513, 0.1771, 0.5389], ["C", "2i", 0.3748, 0.8225, 0.9674], ["C", "2i", 0.4099, 0.9111, 0.0775], ["C", "2i", 0.4151, 0.7575, 0.4196], ["C", "2i", 0.4651, 0.91, 0.8882], ["H", "2i", 0.0207, 0.2007, 0.4368], ["H", "2i", 0.0457, 0.3781, 0.5374], ["H", "2i", 0.0896, 0.4471, 0.3407], ["H", "2i", 0.2803, 0.0586, 0.574], ["H", "2i", 0.2965, 0.1424, 0.4436], ["H", "2i", 0.3269, 0.4196, 0.3812], ["H", "2i", 0.3559, 0.7044, 0.3261], ["H", "2i", 0.3714, 0.8672, 0.4343], ["O", "2i", 0.2915, 0.31, 0.5775], ["O", "2i", 0.3206, 0.6276, 0.4821], ["I", "2i", 0.165, 0.2113, 0.7802], ["I", "2i", 0.4114, 0.7765, 0.723], ["F", "2i", 0.0563, 0.1921, 0.2056], ["F", "2i", 0.1895, 0.3563, 0.0424], ["F", "2i", 0.2499, 0.6517, 0.9386], ["F", "2i", 0.3188, 0.8198, 0.1498]], "relaxed_in": "r²SCAN+rVV10", "starting_structure": "a measured one from the Crystallography Open Database"}, "values": {"electron_mass_mₑ": 4.7, "electron_masses_by_direction_mₑ": {"at 7° from the normal to the ac plane": 3.0, "at 13° from c": 3.8, "at 25° from a": 36}, "electron_density_of_states_mass_mₑ": 4.6, "effective_density_of_conduction_states_at_300_K_per_cm3": 2.5e+20, "conduction_bottom_at": "zone-boundary point k = (0, 0, 0.5)", "distance_to_the_next_conduction_band_eV": 0.01, "hole_mass_mₑ": 3.1, "hole_masses_by_direction_mₑ": {"at 13° from [011]": 1.6, "at 24° from [110]": 4.9, "at 18° from [1−11]": 9.5}, "hole_density_of_states_mass_mₑ": 4.8, "effective_density_of_valence_states_at_300_K_per_cm3": 2.7e+20, "valence_top_at": "zone-boundary point k = (0, 0, 0.5)", "distance_to_the_next_valence_band_eV": 0.01}, "ground_state": {"method": "r²SCAN+rVV10", "program": "dft", "energy_above_hull_meV_per_atom": 377, "magnetic_order": "none"}, "notes_on_the_results": {"notes": ["The remaining notes are on the crystal's structure and ground state.", "Its volume ends 7% smaller than in the measured structure from which it began. The calculation leaves out thermal and zero-point expansion."], "on_the_method": {"known_error": "We have no test on crystals of molecules or on bands as narrow as its electrons' and holes', whose masses depend strongly on the functional, and whose real carriers often hop as small polarons."}}, "run_times": {"this_property": ["r²SCAN+rVV10 single point with band energies, 6 runs (52 atoms, 18 k-points): from 14 s (bands at 1 k-point) to 2.0 min (bands at 320 k-points) on 16 vCPUs (Intel Xeon), summing to 6.6 min.", "BoltzTraP2, band interpolation and Boltzmann transport (52 atoms, 10 bands, 559 irreducible k-points): 6 s on 4 vCPUs (AMD EPYC).", "Together these used 1.8 vCPU-hours."]}}